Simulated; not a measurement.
{"formula": "AgSe", "space_group": "C2/m", "property": "band gap", "method": {"name": "HSE06, without phonons or spin–orbit coupling", "program": "dft", "known_error": "In our tests HSE06 closed several narrow gaps, of up to 0.3 eV, and an optical one of 0.75 eV. A zero can also be false where the real crystal has a lower symmetry."}, "notes": ["The calculation keeps the crystal's symmetry, so it could miss a gap that needs orbitals or charges to order, or atoms to pair."], "structure": {"cell": {"a": 7.398, "b": 3.814, "c": 6.796, "beta": 113.35}, "sites": [["Ag", "2a", 0, 0, 0], ["Ag", "2d", 0, 0.5, 0.5], ["Se", "4i", 0.1866, 0, 0.7517]], "relaxed_in": "r²SCAN", "starting_structure": "a calculated one from the Alexandria database"}, "values": {"band_gap_eV": 0.0}, "ground_state": {"method": "r²SCAN", "program": "dft", "energy_above_hull_meV_per_atom": 36, "band_gap_eV": 0.0, "magnetic_order": "none"}, "run_times": {"this_property": ["HSE06 single point with band energies (4 atoms, 196 k-points, bands at 11 k-points): 27 s on 16 vCPUs (Intel Xeon).", "HSE06 single point (4 atoms, 196 k-points): 6 s on 16 vCPUs (AMD EPYC).", "Together these used 8.8 vCPU-minutes."]}}